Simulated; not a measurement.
{"series": "Ions by the loss of H from SnH2X2, in the gas", "what_changes": "the ligand X", "about": "These values are gathered from the members' own records, and the series may have further members that aren't given here. A pair of members is compared in the methods that have both. The methods disagree on it if two put it in opposite orders, each by more than any stated margin, and it's otherwise too close to tell if one is within that margin. Signs are counted likewise. A percentage is null where the mean size is within the margin. Agreement between methods doesn't show that they're right.", "quantities": [{"quantity": "the threshold at 0 K of dissociative attachment, with the electron on what is lost, in eV", "methods_and_checks": ["A threshold is the least energy that an electron has to bring for the parts at rest, with no barrier or resonance calculated, and a negative one means that the step gives out energy. Single points in PySCF, in a triple-zeta basis with diffuse functions (quadruple zeta for CCSD(T)), on ωB97X-D3(BJ) structures, with a shared spin–orbit shift and, unless the value is vertical, zero-point energy. A member may never have been made. Each ion has the lowest form that any start reached. Other isomers weren't searched for, and may lie lower. Thresholds of attachment aren't checked against measurements."], "members": [{"member": "e⁻ + SnH2Me2 → SnHMe2 + H⁻ (X = Me)", "ωB97M-V": 2.48, "PBE0-D3(BJ)": 2.54, "r²SCAN-D4": 2.44, "B2GP-PLYP-D3(BJ)": 2.65, "CCSD(T)": 2.54}, {"member": "e⁻ + SnH2Et2 → SnHEt2 + H⁻ (X = Et)", "ωB97M-V": 2.46, "PBE0-D3(BJ)": 2.51, "r²SCAN-D4": 2.41, "B2GP-PLYP-D3(BJ)": 2.63, "CCSD(T)": 2.51}, {"member": "e⁻ + SnH2F2 → SnHF2 + H⁻ (X = F)", "ωB97M-V": 2.32, "PBE0-D3(BJ)": 2.37, "r²SCAN-D4": 2.25, "B2GP-PLYP-D3(BJ)": 2.5, "CCSD(T)": 2.42}, {"member": "e⁻ + SnH2Cl2 → SnHCl2 + H⁻ (X = Cl)", "ωB97M-V": 2.27, "PBE0-D3(BJ)": 2.32, "r²SCAN-D4": 2.2, "B2GP-PLYP-D3(BJ)": 2.44, "CCSD(T)": 2.36}, {"member": "e⁻ + SnH2Br2 → SnHBr2 + H⁻ (X = Br)", "ωB97M-V": 2.22, "PBE0-D3(BJ)": 2.26, "r²SCAN-D4": 2.14, "B2GP-PLYP-D3(BJ)": 2.37, "CCSD(T)": 2.29}, {"member": "e⁻ + SnH2I2 → SnHI2 + H⁻ (X = I)", "ωB97M-V": 2.15, "PBE0-D3(BJ)": 2.17, "r²SCAN-D4": 2.06, "B2GP-PLYP-D3(BJ)": 2.28, "CCSD(T)": 2.21}, {"member": "e⁻ + SnH2(NH2)2 → SnH(NH2)2 + H⁻ (X = NH2, amido)", "ωB97M-V": 2.28, "PBE0-D3(BJ)": 2.31, "r²SCAN-D4": 2.16, "B2GP-PLYP-D3(BJ)": 2.45, "CCSD(T)": 2.36}, {"member": "e⁻ + SnH2(NMe2)2 → SnH(NMe2)2 + H⁻ (X = NMe2, dimethylamido)", "ωB97M-V": 2.22, "PBE0-D3(BJ)": 2.21, "r²SCAN-D4": 2.01, "B2GP-PLYP-D3(BJ)": 2.35, "CCSD(T)": 2.27}, {"member": "e⁻ + SnH2(OH)2 → SnH(OH)2 + H⁻ (X = OH, hydroxo)", "ωB97M-V": 2.32, "PBE0-D3(BJ)": 2.36, "r²SCAN-D4": 2.23, "B2GP-PLYP-D3(BJ)": 2.49, "CCSD(T)": 2.41}, {"member": "e⁻ + SnH2(OMe)2 → SnH(OMe)2 + H⁻ (X = OMe, methoxo)", "ωB97M-V": 2.31, "PBE0-D3(BJ)": 2.34, "r²SCAN-D4": 2.21, "B2GP-PLYP-D3(BJ)": 2.48, "CCSD(T)": 2.4}], "agreement": {"margin": 0.05, "all methods": {"on_each_member's_sign": {"agree": 10, "disagree": 0}, "on_each_pair's_order": {"agree": 29, "disagree": 0, "too_close_to_tell": 16}}, "PBE0-D3(BJ) against ωB97M-V": {"on_each_member's_sign": {"agree": 10, "disagree": 0}, "on_each_pair's_order": {"agree": 29, "disagree": 0, "too_close_to_tell": 16}, "mean_difference": 0.036, "mean_absolute_difference_as_percent_of_the_mean_size": 1.7, "mean_absolute_difference_in_changes_between_members_as_percent_of_their_mean_size": 18.8}, "r²SCAN-D4 against ωB97M-V": {"on_each_member's_sign": {"agree": 10, "disagree": 0}, "on_each_pair's_order": {"agree": 29, "disagree": 0, "too_close_to_tell": 16}, "mean_difference": -0.092, "mean_absolute_difference_as_percent_of_the_mean_size": 4.0, "mean_absolute_difference_in_changes_between_members_as_percent_of_their_mean_size": 42.0}, "B2GP-PLYP-D3(BJ) against ωB97M-V": {"on_each_member's_sign": {"agree": 10, "disagree": 0}, "on_each_pair's_order": {"agree": 31, "disagree": 0, "too_close_to_tell": 14}, "mean_difference": 0.161, "mean_absolute_difference_as_percent_of_the_mean_size": 7.0, "mean_absolute_difference_in_changes_between_members_as_percent_of_their_mean_size": 15.6}, "CCSD(T) against ωB97M-V": {"on_each_member's_sign": {"agree": 10, "disagree": 0}, "on_each_pair's_order": {"agree": 31, "disagree": 0, "too_close_to_tell": 14}, "mean_difference": 0.074, "mean_absolute_difference_as_percent_of_the_mean_size": 3.2, "mean_absolute_difference_in_changes_between_members_as_percent_of_their_mean_size": 18.4}}}, {"quantity": "the threshold at 0 K of dissociative ionisation, in eV", "methods_and_checks": ["A threshold is the least energy that an electron has to bring for the parts at rest, with no barrier or resonance calculated, and a negative one means that the step gives out energy. Single points in PySCF, in a triple-zeta basis with diffuse functions (quadruple zeta for CCSD(T)), on ωB97X-D3(BJ) structures, with a shared spin–orbit shift and, unless the value is vertical, zero-point energy. A member may never have been made. Each ion has the lowest form that any start reached. Other isomers weren't searched for, and may lie lower. The check that follows covers only the members that are marked as within it. On 16 measured thresholds of dissociative ionisation (of halomethanes, three hydrides and three carbonyls), ωB97M-V is off by a mean of 0.25 eV (2.1%), which passes the limit of 3% that was set beforehand, as do its trends."], "members": [{"member": "e⁻ + SnH2Me2 → SnHMe2⁺ + H + 2 e⁻ (X = Me)", "ωB97M-V": 9.89, "PBE0-D3(BJ)": 9.79, "r²SCAN-D4": 9.89, "B2GP-PLYP-D3(BJ)": 9.8, "CCSD(T)": 9.97}, {"member": "e⁻ + SnH2Et2 → SnHEt2⁺ + H + 2 e⁻ (X = Et)", "ωB97M-V": 9.71, "PBE0-D3(BJ)": 9.58, "r²SCAN-D4": 9.68, "B2GP-PLYP-D3(BJ)": 9.61, "CCSD(T)": 9.79}, {"member": "e⁻ + SnH2F2 → SnHF2⁺ + H + 2 e⁻ (X = F)", "ωB97M-V": 12.01, "PBE0-D3(BJ)": 11.92, "r²SCAN-D4": 11.96, "B2GP-PLYP-D3(BJ)": 11.96, "CCSD(T)": 12.05}, {"member": "e⁻ + SnH2Cl2 → SnHCl2⁺ + H + 2 e⁻ (X = Cl)", "ωB97M-V": 11.25, "PBE0-D3(BJ)": 11.14, "r²SCAN-D4": 11.21, "B2GP-PLYP-D3(BJ)": 11.16, "CCSD(T)": 11.28}, {"member": "e⁻ + SnH2Br2 → SnHBr2⁺ + H + 2 e⁻ (X = Br)", "ωB97M-V": 10.94, "PBE0-D3(BJ)": 10.81, "r²SCAN-D4": 10.87, "B2GP-PLYP-D3(BJ)": 10.81, "CCSD(T)": 10.96}, {"member": "e⁻ + SnH2I2 → SnHI2⁺ + H + 2 e⁻ (X = I)", "ωB97M-V": 10.53, "PBE0-D3(BJ)": 10.36, "r²SCAN-D4": 10.42, "B2GP-PLYP-D3(BJ)": 10.33, "CCSD(T)": 10.48}, {"member": "e⁻ + SnH2(NH2)2 → SnH(NH2)2⁺ + H + 2 e⁻ (X = NH2, amido)", "ωB97M-V": 9.66, "PBE0-D3(BJ)": 9.54, "r²SCAN-D4": 9.62, "B2GP-PLYP-D3(BJ)": 9.56, "CCSD(T)": 9.71}, {"member": "e⁻ + SnH2(NMe2)2 → SnH(NMe2)2⁺ + H + 2 e⁻ (X = NMe2, dimethylamido)", "ωB97M-V": 9.3, "PBE0-D3(BJ)": 9.14, "r²SCAN-D4": 9.17, "B2GP-PLYP-D3(BJ)": 9.1, "CCSD(T)": 9.24}, {"member": "e⁻ + SnH2(OH)2 → SnH(OH)2⁺ + H + 2 e⁻ (X = OH, hydroxo)", "ωB97M-V": 10.73, "PBE0-D3(BJ)": 10.61, "r²SCAN-D4": 10.66, "B2GP-PLYP-D3(BJ)": 10.64, "CCSD(T)": 10.76}, {"member": "e⁻ + SnH2(OMe)2 → SnH(OMe)2⁺ + H + 2 e⁻ (X = OMe, methoxo)", "ωB97M-V": 10.43, "PBE0-D3(BJ)": 10.3, "r²SCAN-D4": 10.32, "B2GP-PLYP-D3(BJ)": 10.27, "CCSD(T)": 10.42}], "agreement": {"margin": 0.05, "all methods": {"on_each_member's_sign": {"agree": 10, "disagree": 0}, "on_each_pair's_order": {"agree": 44, "disagree": 0, "too_close_to_tell": 1}}, "PBE0-D3(BJ) against ωB97M-V": {"on_each_member's_sign": {"agree": 10, "disagree": 0}, "on_each_pair's_order": {"agree": 44, "disagree": 0, "too_close_to_tell": 1}, "mean_difference": -0.126, "mean_absolute_difference_as_percent_of_the_mean_size": 1.2, "mean_absolute_difference_in_changes_between_members_as_percent_of_their_mean_size": 2.9}, "r²SCAN-D4 against ωB97M-V": {"on_each_member's_sign": {"agree": 10, "disagree": 0}, "on_each_pair's_order": {"agree": 44, "disagree": 0, "too_close_to_tell": 1}, "mean_difference": -0.065, "mean_absolute_difference_as_percent_of_the_mean_size": 0.6, "mean_absolute_difference_in_changes_between_members_as_percent_of_their_mean_size": 4.9}, "B2GP-PLYP-D3(BJ) against ωB97M-V": {"on_each_member's_sign": {"agree": 10, "disagree": 0}, "on_each_pair's_order": {"agree": 44, "disagree": 0, "too_close_to_tell": 1}, "mean_difference": -0.121, "mean_absolute_difference_as_percent_of_the_mean_size": 1.2, "mean_absolute_difference_in_changes_between_members_as_percent_of_their_mean_size": 5.8}, "CCSD(T) against ωB97M-V": {"on_each_member's_sign": {"agree": 10, "disagree": 0}, "on_each_pair's_order": {"agree": 44, "disagree": 0, "too_close_to_tell": 1}, "mean_difference": 0.021, "mean_absolute_difference_as_percent_of_the_mean_size": 0.4, "mean_absolute_difference_in_changes_between_members_as_percent_of_their_mean_size": 5.7}}}, {"quantity": "the threshold at 0 K of dissociative attachment, with the electron on what remains, in eV", "methods_and_checks": ["A threshold is the least energy that an electron has to bring for the parts at rest, with no barrier or resonance calculated, and a negative one means that the step gives out energy. Single points in PySCF, in a triple-zeta basis with diffuse functions (quadruple zeta for CCSD(T)), on ωB97X-D3(BJ) structures, with a shared spin–orbit shift and, unless the value is vertical, zero-point energy. A member may never have been made. Each ion has the lowest form that any start reached. Other isomers weren't searched for, and may lie lower. Thresholds of attachment aren't checked against measurements."], "members": [{"member": "e⁻ + SnH2Me2 → SnHMe2⁻ + H (X = Me)", "ωB97M-V": 1.64, "PBE0-D3(BJ)": 1.59, "r²SCAN-D4": 1.55, "B2GP-PLYP-D3(BJ)": 1.57, "CCSD(T)": 1.6}, {"member": "e⁻ + SnH2Et2 → SnHEt2⁻ + H (X = Et)", "ωB97M-V": 1.56, "PBE0-D3(BJ)": 1.52, "r²SCAN-D4": 1.48, "B2GP-PLYP-D3(BJ)": 1.5, "CCSD(T)": 1.52}, {"member": "e⁻ + SnH2F2 → SnHF2⁻ + H (X = F)", "ωB97M-V": 0.08, "PBE0-D3(BJ)": 0.04, "r²SCAN-D4": 0.06, "B2GP-PLYP-D3(BJ)": 0.0, "CCSD(T)": 0.11}, {"member": "e⁻ + SnH2Cl2 → SnHCl2⁻ + H (X = Cl)", "ωB97M-V": -0.21, "PBE0-D3(BJ)": -0.26, "r²SCAN-D4": -0.26, "B2GP-PLYP-D3(BJ)": -0.32, "CCSD(T)": -0.21}, {"member": "e⁻ + SnH2Br2 → SnHBr2⁻ + H (X = Br)", "ωB97M-V": -0.31, "PBE0-D3(BJ)": -0.37, "r²SCAN-D4": -0.36, "B2GP-PLYP-D3(BJ)": -0.42, "CCSD(T)": -0.32}, {"member": "e⁻ + SnH2I2 → SnHI2⁻ + H (X = I)", "ωB97M-V": -0.44, "PBE0-D3(BJ)": -0.5, "r²SCAN-D4": -0.49, "B2GP-PLYP-D3(BJ)": -0.53, "CCSD(T)": -0.44}, {"member": "e⁻ + SnH2(NH2)2 → SnH(NH2)2⁻ + H (X = NH2, amido)", "ωB97M-V": 1.18, "PBE0-D3(BJ)": 1.14, "r²SCAN-D4": 1.11, "B2GP-PLYP-D3(BJ)": 1.11, "CCSD(T)": 1.16}, {"member": "e⁻ + SnH2(NMe2)2 → SnH(NMe2)2⁻ + H (X = NMe2, dimethylamido)", "ωB97M-V": 0.92, "PBE0-D3(BJ)": 0.87, "r²SCAN-D4": 0.8, "B2GP-PLYP-D3(BJ)": 0.86, "CCSD(T)": 0.91}, {"member": "e⁻ + SnH2(OH)2 → SnH(OH)2⁻ + H (X = OH, hydroxo)", "ωB97M-V": 0.69, "PBE0-D3(BJ)": 0.67, "r²SCAN-D4": 0.66, "B2GP-PLYP-D3(BJ)": 0.63, "CCSD(T)": 0.7}, {"member": "e⁻ + SnH2(OMe)2 → SnH(OMe)2⁻ + H (X = OMe, methoxo)", "ωB97M-V": 0.49, "PBE0-D3(BJ)": 0.45, "r²SCAN-D4": 0.45, "B2GP-PLYP-D3(BJ)": 0.44, "CCSD(T)": 0.52}], "agreement": {"margin": 0.05, "all methods": {"on_each_member's_sign": {"agree": 9, "disagree": 0, "too_close_to_tell": 1}, "on_each_pair's_order": {"agree": 45, "disagree": 0}}, "PBE0-D3(BJ) against ωB97M-V": {"on_each_member's_sign": {"agree": 9, "disagree": 0, "too_close_to_tell": 1}, "on_each_pair's_order": {"agree": 45, "disagree": 0}, "mean_difference": -0.045, "mean_absolute_difference_as_percent_of_the_mean_size": 6.0, "mean_absolute_difference_in_changes_between_members_as_percent_of_their_mean_size": 1.4}, "r²SCAN-D4 against ωB97M-V": {"on_each_member's_sign": {"agree": 10, "disagree": 0}, "on_each_pair's_order": {"agree": 45, "disagree": 0}, "mean_difference": -0.06, "mean_absolute_difference_as_percent_of_the_mean_size": 8.0, "mean_absolute_difference_in_changes_between_members_as_percent_of_their_mean_size": 3.8}, "B2GP-PLYP-D3(BJ) against ωB97M-V": {"on_each_member's_sign": {"agree": 9, "disagree": 0, "too_close_to_tell": 1}, "on_each_pair's_order": {"agree": 45, "disagree": 0}, "mean_difference": -0.076, "mean_absolute_difference_as_percent_of_the_mean_size": 10.1, "mean_absolute_difference_in_changes_between_members_as_percent_of_their_mean_size": 2.7}, "CCSD(T) against ωB97M-V": {"on_each_member's_sign": {"agree": 10, "disagree": 0}, "on_each_pair's_order": {"agree": 45, "disagree": 0}, "mean_difference": -0.005, "mean_absolute_difference_as_percent_of_the_mean_size": 2.5, "mean_absolute_difference_in_changes_between_members_as_percent_of_their_mean_size": 3.2}}}]}